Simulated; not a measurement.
{"formula": "La6Ag5Sb", "space_group": "Immm", "property": "plasma frequency and Fermi velocity", "method": {"name": "r²SCAN", "program": "The DFT code and BoltzTraP2 26.3.1", "known_error": "In our tests on 28 metals, its plasma frequencies missed the measured ones by 13% in the median and were mostly too high, most of all in the magnets Fe and FeSn, at 1.7 and 2.6 times the measured."}, "notes": ["BoltzTraP2 interpolated the bands from 5117 irreducible k-points. The sums over the Fermi surface are at 300 K, without spin–orbit coupling. The plasma frequency is Drude's, unscreened. All electrons are taken to have one mean free path λ, which isn't calculated. Correlations that make electrons heavier are left out.", "These are the figures of the magnetic order that is given, and can change much with that order."], "caution": "The crystal's structure or ground state is in some doubt; see the notes after the results.", "structure": {"cell": {"a": 5.382, "b": 7.73, "c": 16.347}, "sites": [["La", "4g", 0, 0.249, 0], ["La", "8l", 0, 0.2502, 0.3334], ["Ag", "2b", 0, 0.5, 0.5], ["Ag", "4i", 0, 0, 0.1686], ["Ag", "4j", 0.5, 0, 0.3238], ["Sb", "2c", 0.5, 0.5, 0]], "relaxed_in": "r²SCAN", "starting_structure": "a calculated one from the Alexandria database"}, "values": {"plasma_frequency_eV": 2.55, "rms_fermi_velocity_1e5_m_per_s": 2.75, "resistivity_times_mean_free_path_1e-16_ohm_m2": 23.3, "lowest_plasma_frequency_eV": 2.38, "highest_plasma_frequency_eV": 2.83, "resistivity_times_mean_free_path_along_best_axis_1e-16_ohm_m2": 19.2, "resistivity_times_mean_free_path_along_worst_axis_1e-16_ohm_m2": 26.5, "spin_polarisation_of_current_percent": -7}, "ground_state": {"method": "r²SCAN", "program": "dft", "energy_above_hull_meV_per_atom": 55, "magnetic_order": "ferromagnetic", "kind_of_order_is_decided_in_this_method": false}, "notes_on_the_results": {"notes": ["The plasma frequency is 2.83 eV along a, 2.43 along b and 2.38 along c, with a root mean square of 2.55.", "The resistivity times λ is 19.2 × 10⁻¹⁶ Ω m² along a, 25.7 along b and 26.5 along c, with a harmonic mean of 23.3.", "The mean plasma frequency is 1.74 eV for the majority spin and 1.87 eV for the minority spin, which add in squares. In these sums the two spins have 0.62 and 0.32 states per eV and atom, with root-mean-square velocities of 2.30 and 3.45 × 10⁵ m/s. With one relaxation time, the current's spin polarisation is 7%, in favour of the minority spin.", "The remaining notes are on the crystal's structure and ground state.", "The magnetic order is undecided, since the lowest states are too close to rank with confidence. DFT often gives a metal weak moments that the real one lacks, so this one's may not be real."]}, "run_times": {"this_property": ["r²SCAN single point with band energies, 25 runs (12 atoms, 320 k-points, spin-polarised): from 32 s (bands at 48 k-points) to 3.1 min (bands at 468 k-points) on 16 vCPUs, summing to 37 min.", "BoltzTraP2, band interpolation and Boltzmann transport, 5 runs (12 atoms, 16 bands): from 4 s (48 irreducible k-points) to 22 s (1,874 irreducible k-points) on 4 vCPUs (AMD EPYC), summing to 42 s.", "BoltzTraP2, band interpolation and Boltzmann transport (12 atoms, 18 bands, 5,117 irreducible k-points): 3.0 min on 32 vCPUs (AMD EPYC).", "Together these used 12 vCPU-hours."]}}